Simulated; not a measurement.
{"formula": "Li3BN2", "space_group": "I4_1/amd", "property": "electric field gradients and quadrupole couplings", "method": {"name": "r²SCAN", "program": "dft", "known_error": "In our tests on 74 crystals, 83 quadrupole couplings of various elements lay typically 10% from the measured ones, and within 25% four times in five, though small ones can be far off."}, "notes": ["The gradients are for atoms at rest. Vzz is the tensor's principal value of largest size. A coupling is the size of eQVzz/h, for the isotope's tabulated quadrupole moment Q (Stone, IAEA, INDC(NDS)-0833, 2021). A site's number counts its element's sites in the structure's order.", "The remaining notes are on the crystal's structure and ground state.", "The gap in r²SCAN is typically 20 to 30% too narrow, by our tests."], "structure": {"origin_choice": 2, "cell": {"a": 6.57, "c": 10.261}, "sites": [["Li", "8e", 0, 0.25, 0.0001], ["Li", "16g", 0.2752, 0.5252, 0.875], ["B", "8e", 0, 0.25, 0.2278], ["N", "16h", 0, 0.0464, 0.2233]], "relaxed_in": "r²SCAN", "starting_structure": "a calculated one from the Materials Project"}, "values": {"sites": {"Li1": {"Vzz_1e21_V_per_m2": -0.52, "asymmetry": 0.05, "isotope": "7Li", "quadrupole_coupling_size_MHz": 0.5, "highest_NQR_line_MHz": 0.25}, "Li2": {"Vzz_1e21_V_per_m2": -0.051, "asymmetry": 0.53, "isotope": "7Li", "quadrupole_coupling_size_MHz": 0.049, "highest_NQR_line_MHz": 0.026}, "B": {"Vzz_1e21_V_per_m2": -3.53, "asymmetry": 0.01, "Vzz_axis": "at right angles to c (towards a neighbouring N)", "isotope": "11B", "quadrupole_coupling_size_MHz": 3.46, "highest_NQR_line_MHz": 1.73}, "N": {"Vzz_1e21_V_per_m2": 1.07, "asymmetry": 0.04, "isotope": "14N", "quadrupole_coupling_size_MHz": 0.527, "highest_NQR_line_MHz": 0.401}}}, "ground_state": {"method": "r²SCAN", "program": "dft", "energy_above_hull_meV_per_atom": 0, "magnetic_order": "none"}, "notes_on_the_results": {"notes": ["Among the atoms of B, Vzz lies along 2 different directions.", "By Löwdin's projections, B's p orbital along the axis of Vzz holds 0.82 electrons, and the two across it 0.73 each on average. These counts move charge from anions to cations, so they compare only between sites with like neighbours, and to about 0.03 electron. In our tests an imbalance of under 0.2 electron followed the gradient poorly."]}, "run_times": {"this_property": ["r²SCAN single point with electric field gradients (24 atoms, 200 k-points): 9 s on 4 vCPUs (AMD EPYC).", "r²SCAN single point (24 atoms, 200 k-points): 14 s on 4 vCPUs (AMD EPYC).", "Together these used 92 vCPU-seconds."]}}